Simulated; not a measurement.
{"formula": "Y5AlTe4", "space_group": "I4/m", "property": "surface energy and work function", "of": {"face": "(1 0 0)", "terminations": ["YTe, with YAl at 0.92 Å beneath it as cut", "Te, with Y at 0.21 Å beneath it as cut"]}, "method": {"name": "r²SCAN+rVV10 on a slab", "program": "dft", "known_error": "In our r²SCAN tests, work functions were 0.2 eV too low on average and up to 0.7 (37 faces of 16 crystals), and five elements' mean surface energies within 21% of measurement; compounds' are untested."}, "notes": ["The surface stress is rough: in our test on one face of a metal, it went from 0.8 to 1.9 N/m with the mesh and the thickness.", "The cut breaks 11.8 Y–Te (3.08 to 3.18 Å) and 1.7 Y–Al (2.90 Å) bonds per nm², for the two new faces together.", "The slab's two sides differ, so its energy and stress are their means, and any pair of numbers is in the order of the terminations.", "The slab is bare and stoichiometric. A learned potential (PET-OMat) chose its cut and starting positions, from which r²SCAN+rVV10 relaxed it, with its middle held. A reconstruction may have been missed, and no other thickness was tried.", "The values leave out spin–orbit coupling."], "values": {"mean_surface_energy_J_per_m2": 0.84, "work_function_eV": [3.35, 2.95], "mean_tensile_surface_stress_averaged_over_directions_N_per_m": 0.8, "outer_atoms_move_out_from_slab_middle_A": [{"Y": -0.19, "Te": 0.12}, {"Te": 0.17}]}, "structure": {"cell": {"a": 9.716, "c": 6.112}, "sites": [["Y", "2a", 0, 0, 0], ["Y", "8h", 0.2172, 0.4039, 0], ["Al", "2b", 0, 0, 0.5], ["Te", "8h", 0.0941, 0.696, 0]], "relaxed_in": "r²SCAN+rVV10", "starting_structure": "a calculated one from the Alexandria database", "slab": {"atoms": 30, "thickness_A": 14.6, "surface_cell": {"a": 6.11, "b": 9.72, "gamma": 90.0}}}, "ground_state": {"method": "r²SCAN+rVV10", "program": "dft", "energy_above_hull_meV_per_atom": 13, "magnetic_order": "none"}, "notes_on_the_results": {"notes": ["Another cut of this face gives 0.9 J/m², as the mean of its two sides."]}, "run_times": {"this_property": ["The learned potential PET-OMat, first guess at the structure, which DFT may not use (10 atoms): 9 s on 4 vCPUs (AMD EPYC).", "The learned potential PET-OMat, screening and relaxations of candidate slabs, 3 runs (at most 112 atoms): from 25 s (1 face) to 3.2 min (14 faces) on 16 vCPUs, summing to 5.1 min.", "r²SCAN+rVV10 relaxation in a fixed cell, 4 runs (cell with vacuum): from 24 s (20 atoms, 36 k-points, 4 steps) to 2.1 min (60 atoms, 12 k-points, 5 steps) on 16 vCPUs, summing to 4.7 min.", "r²SCAN+rVV10 single point, 8 runs: from 17 s (20 atoms, 81 k-points, cell with vacuum) to 1.9 min (60 atoms, 27 k-points, cell with vacuum) on 16 vCPUs (AMD EPYC), summing to 6.1 min.", "Together these used 4.3 vCPU-hours.", "These runs were for 4 cuts of its faces together."]}}